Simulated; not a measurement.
{"formula": "CaAl2Si2O7(OH)2·H2O", "space_group": "Cmcm", "property": "relaxed structure and ground state", "method": {"name": "vdW-DF-cx", "program": "VASP 6.6.1", "in_general": "The crystal is relaxed with density functional theory in VASP, a plane-wave PAW code, using vdW-DF-cx, a nonlocal van der Waals functional, with spin. DFT starts from a learned potential's guess (PET-MAD or PET-OMat) where that lies near the starting structure, and from the starting structure too where the guess goes far. A few collinear magnetic orders are tried wherever a moment survives, and the relaxation keeps the starting symmetry unless such an order lowers it. All this is at 0 K, for perfectly ordered crystals, without zero-point energy, spin–orbit coupling or a Hubbard U. VASP gives the energies, forces and stresses, and our own optimiser moves the atoms and the cell, with the stress corrected for the finite cutoff."}, "structure": {"cell": {"a": 5.835, "b": 8.836, "c": 13.166}, "sites": [["Ca", "4c", 0, 0.1645, 0.25], ["Al", "8d", 0.25, 0.25, 0], ["H", "8f", 0, 0.0323, 0.5652], ["H", "8f", 0, 0.1645, 0.6872], ["Si", "8f", 0, 0.4824, 0.6327], ["O", "4c", 0, 0.4471, 0.25], ["O", "4c", 0, 0.8965, 0.25], ["O", "8f", 0, 0.1418, 0.5529], ["O", "8f", 0, 0.3604, 0.0639], ["O", "16h", 0.2315, 0.3816, 0.6161]], "relaxed_in": "vdW-DF-cx", "starting_structure": "a measured one from the Crystallography Open Database", "before_relaxation": {"space_group": "Cmcm", "cell": {"a": 5.85, "b": 8.79, "c": 13.122}, "sites": [["Ca", "4c", 0, 0.1667, 0.25], ["Al", "8d", 0.25, 0.25, 0], ["H", "8f", 0, 0.0383, 0.561], ["H", "8f", 0, 0.1623, 0.6886], ["Si", "8f", 0, 0.4807, 0.6328], ["O", "4c", 0, 0.4504, 0.25], ["O", "4c", 0, 0.8899, 0.25], ["O", "8f", 0, 0.1382, 0.5477], ["O", "8f", 0, 0.3629, 0.0648], ["O", "16h", 0.2273, 0.3785, 0.617]]}}, "values": {"volume_Å3_per_atom": 8.93, "density_g_per_cm3": 3.07, "formation_energy_eV_per_atom": -2.454, "band_gap_eV": 5.32, "least_direct_gap_eV": 5.32, "magnetic_order": "none"}, "measured": ["Measured at 295 K: a = 5.850 Å, b = 8.790 Å and c = 13.122 Å (Kolesov et al., European Journal of Mineralogy, 2007; COD 9010839). The relaxed volume is 0.6% larger. In the measured cell, the relaxed fractional coordinates put every atom within 0.08 Å of its measured place."], "notes_on_the_results": {"notes": ["Relaxed CaAl₂Si₂O₇(OH)₂·H₂O: space group Cmcm, 38 atoms in the primitive cell, 8.93 Å³ per atom, 3.07 g/cm³", "Neighbours: Ca has 6 O (1 at 2.37, 4 at 2.39 and 1 at 2.50 Å) [CaO₆ octahedron, angles 80 to 100°; 2 more O at 3.00 Å]. Al has 6 O (2 at 1.88, 2 at 1.92 and 2 at 1.95 Å) [AlO₆ octahedron, angles 80 to 100°]. H1 has 1 O at 0.98 Å, and faces 2 O at 2.16 Å (O–H···O 131°). H2 has 1 O at 0.99 Å, and faces 1 O at 1.78 Å (O–H···O 140°). Si has 4 O (2 at 1.63 and 2 at 1.66 Å) [SiO₄ tetrahedron, angles 101 to 113°]. O1 has 2 Si at 1.66 Å (136° apart) and 1 Ca at 2.50 Å. O2 has 2 H at 0.99 Å (114° apart) and 1 Ca at 2.37 Å. O3 has 1 H at 0.98 Å and 2 Al at 1.88 Å (Al–O–Al 102°). O4 has 1 Si at 1.66 Å and 2 Al at 1.95 Å. O5 has 1 Si at 1.63 Å, 1 Al at 1.92 Å (Si–O–Al 119°) and 1 Ca at 2.39 Å. The shortest Al–Al distance is 2.92 Å, Al–Si 3.07 Å, Si–Si 3.09 Å, Ca–Si 3.48 Å and Ca–Al 3.68 Å.", "Formation energy: −2.454 eV per atom, from fcc Ca (space group Fm-3m), fcc Al (space group Fm-3m), H₂ molecules, Si (space group Fd-3m) and O₂ molecules.", "Magnetism: no moments survive from a start with parallel spins.", "Band gap (vdW-DF-cx): 5.32 eV, direct, at Γ."]}, "run_times": {"this_calculation": ["The learned potential PET-MAD, first guess at the structure, which DFT may not use (38 atoms): 12 s on 4 vCPUs (Intel Xeon).", "VASP, vdW-DF-cx single point, 2 runs (38 atoms): 88 s (16 k-points, spin-polarised, light settings) and 3.1 min (64 k-points) on 32 vCPUs (AMD EPYC).", "The learned potential PET-OMat, finite-difference Hessian to precondition DFT's relaxation (38 atoms): 11 s on 4 vCPUs (Intel Xeon).", "VASP, vdW-DF-cx relaxation (38 atoms, 16 k-points, 4 steps): 6.8 min on 32 vCPUs (AMD EPYC).", "VASP, vdW-DF-cx single point with band energies (38 atoms, 32 k-points, bands at 62 k-points): 3.5 min on 32 vCPUs (AMD EPYC).", "Together these used 7.9 vCPU-hours."]}}